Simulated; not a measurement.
{"material": "amorphous As₄₁Te₅₉", "nominal_atomic_percent": {"As": 41.0, "Te": 59.0}, "how_its_cells_were_made": "A learned potential (a NEP) cooled 6 melts of about 100 atoms (starting temperature 1200 K) at 0.7 K/ps, under 0.3 GPa, and another, PET-MAD, annealed them. VASP, in r²SCAN+rVV10 without spin, then relaxed each glass's atoms and volume at 0 K. The melts were cooled under a load, which was chosen to bring six trial glasses near their measured densities. So fast a quench leaves more disorder than a real glass has, and the composition may really crystallise or unmix.", "cell": "Number 2 of 6. One cell's values scatter about the glass's.", "atoms_in_the_cell": {"As": 42, "Te": 60}, "structure": {"method": "A learned potential's quench, last relaxed in r²SCAN+rVV10 by our DFT code.", "cubic_cell_side_angstrom": 14.985, "positions_angstrom": {"As": [[9.32, 0.08, 4.6], [9.24, 4.47, 11.32], [8.58, 2.89, 1.06], [4.41, 0.83, 8.17], [8.44, 8.67, 1.34], [4.95, 13.67, 0.82], [3.08, 11.38, 7.63], [9.47, 6.54, 10.0], [3.39, 1.67, 3.2], [8.69, 14.27, 13.42], [8.05, 5.19, 0.17], [10.39, 13.44, 3.03], [2.23, 14.45, 3.27], [1.74, 13.91, 5.64], [3.2, 8.71, 13.1], [3.69, 4.69, 2.45], [7.95, 14.41, 8.67], [6.5, 7.3, 11.3], [2.74, 6.73, 14.52], [9.24, 6.4, 1.97], [1.18, 2.9, 3.5], [1.38, 4.47, 1.52], [10.02, 3.7, 2.94], [5.02, 0.74, 12.51], [5.29, 12.11, 8.48], [14.36, 9.57, 3.05], [10.32, 14.9, 9.25], [12.94, 5.69, 2.48], [0.13, 8.21, 1.11], [8.2, 3.43, 4.56], [3.98, 7.2, 11.26], [9.38, 11.44, 4.01], [2.66, 12.59, 0.83], [4.61, 14.04, 9.88], [3.62, 5.23, 12.73], [5.22, 13.36, 13.35], [0.34, 6.35, 2.81], [1.91, 8.06, 8.7], [6.76, 2.62, 2.7], [6.94, 11.75, 3.47], [11.89, 6.4, 9.38], [9.35, 8.65, 14.0]], "Te": [[4.44, 4.62, 8.47], [10.69, 0.97, 13.16], [11.09, 4.94, 6.06], [5.76, 10.67, 10.63], [1.86, 9.83, 3.85], [7.45, 5.9, 3.91], [14.96, 14.25, 13.58], [6.73, 8.64, 13.58], [5.45, 2.24, 14.63], [1.67, 1.8, 10.22], [12.54, 14.97, 14.9], [11.17, 7.56, 4.9], [4.81, 6.66, 1.13], [12.72, 12.92, 4.21], [13.92, 11.92, 1.92], [14.68, 8.13, 7.25], [10.69, 2.25, 8.04], [6.7, 11.69, 0.89], [3.73, 8.93, 6.95], [10.62, 9.89, 2.23], [0.65, 2.29, 12.79], [6.43, 9.24, 4.19], [6.87, 1.79, 8.18], [2.72, 5.44, 4.79], [1.97, 14.0, 9.86], [6.69, 4.71, 11.8], [0.14, 0.71, 2.27], [7.44, 0.08, 2.75], [10.42, 9.12, 6.99], [2.75, 12.46, 13.15], [13.16, 2.44, 9.26], [11.4, 13.26, 7.45], [13.73, 12.4, 11.72], [12.99, 3.41, 1.13], [10.24, 5.17, 13.68], [11.99, 10.42, 9.8], [12.68, 4.5, 11.03], [14.95, 5.38, 7.46], [8.44, 5.28, 7.95], [3.32, 10.14, 1.53], [13.68, 4.18, 5.29], [0.14, 0.79, 6.51], [8.16, 13.35, 6.28], [2.89, 1.54, 0.57], [1.81, 10.45, 9.79], [7.53, 9.57, 6.72], [9.9, 12.49, 11.73], [4.43, 3.56, 5.94], [11.91, 1.89, 3.2], [14.1, 10.32, 13.49], [6.1, 6.79, 7.82], [0.69, 8.39, 12.21], [1.31, 4.82, 11.58], [12.81, 7.22, 0.27], [10.37, 11.16, 14.41], [7.51, 0.89, 11.68], [4.36, 14.39, 5.96], [12.35, 8.15, 11.32], [14.03, 13.77, 8.18], [8.52, 10.49, 10.19]]}}, "density": {"method": "The volume that VASP's r²SCAN+rVV10 gave after the learned potential's quench.", "known_error": "It was about 4% under the measured density in 32 chalcogenide glasses and films.", "g_per_cm3": 5.33}, "thermal_conductivity": {"method": "Calculated by the harmonic theory of Allen and Feldman, in r²SCAN+rVV10 without spin, by our plane-wave PAW DFT code. That relaxed the cell's atoms again at its volume, to 0.003 eV/Å, and found its force constants by perturbation theory, at 300 eV and Γ. They were interpolated to 4×4×4 wavevectors, with the long-ranged forces of the Born charges. A mode's diffusivity sums its couplings to the others by the heat flux, and we gave that sum's delta function a Gaussian's standard deviation of 0.29 meV, which is four spacings of the lower half of the modes. The modes have Bose–Einstein statistics, and the structure is frozen at every temperature. Anharmonicity, the long free paths of sound waves, any electrons' heat and a film's interfaces are left out.", "known_error": "It usually reads low, and it failed its check on changes. For about 35 chalcogenide glasses and films at room temperature, it gave a median of about 0.75 of the measured value, and 0.6 to 1.15 for eight in ten. Most bulk selenides read about 0.7, as did Ge₂Sb₂Te₅, the best-measured film, while one laboratory's films and two Te-rich glasses mostly read high. It followed the changes among bulk Ge–Ga–Se glasses, but among like tellurides it did worse than assuming none. Other temperatures are unchecked, and many such glasses soften or crystallise below 600 K.", "at_300_k_w_per_m_k": 0.13, "along_x_y_and_z_at_300_k_w_per_m_k": [0.141, 0.135, 0.115], "by_temperature_w_per_m_k": {"100 K": 0.124, "150 K": 0.128, "200 K": 0.129, "250 K": 0.13, "300 K": 0.13, "400 K": 0.131, "500 K": 0.131, "600 K": 0.131}}, "dielectric_response": {"method": "Perturbation theory in r²SCAN+rVV10 by our DFT code, on one shifted k-point, with the ions' part from the harmonic modes at Γ. One soft mode can dominate that part in a cell.", "known_error": "These weren't checked against measurements, and defect levels in a quenched cell's gap can inflate them. In 99 chalcogenide cells the electronic constant was a median 6% above that of a method in VASP, and the static one 9%. In this cell, the program warned that the k-points may be too few for this response.", "electronic_dielectric_constant": 15.6, "static_dielectric_constant": 24.5, "mean_born_charges_e": {"As": 0.56, "Te": -0.39}}, "run_times": ["r²SCAN+rVV10 relaxation, perturbation theory with a field and Allen–Feldman sums in our DFT code (102 atoms): 3,255 s on 16 vCPUs (AMD EPYC)."]}